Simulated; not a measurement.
{"defect": "a vacancy of Si", "place": "8.5 Å into the Si from interface 2, the lower (001) face of Si under HfSiO₄", "stack": "HfSiO₄ on Si(001)", "series": ["the Si vacancy in a stack of HfSiO₄ on Si(001), by its depth at interface 2, the lower (001) face of Si under HfSiO₄"], "model": "The clean cell has 234 atoms and is 10.9 × 10.9 Å in the plane. It repeats 17 Å of Si and 16 Å of amorphous HfSiO₄, with no vacuum. The cell is a periodic stack of 17 Å of Si(001), at its own r²SCAN lattice in the plane, and 16 Å of amorphous HfSiO₄, of about 5.5 g/cm³. The channel's two faces have 24 Si–O and 4 Si–H bonds, and 2 Si–Si between their own atoms. The film has just enough oxygen to close every shell. The learned potentials NEP89 and PET-MAD melted the film and cooled it over about 160 ps, with restraints that kept the faces' chosen bonds, the layers and a small dipole, and kept it from crystallising. It was chosen from several such quenches for a clean gap and a weak field in the channel, in r²SCAN. r²SCAN made and undid 24 defects in it, to let it settle, and relaxed its atoms and its period. A real interface has many local structures, and this is only one model.", "method": "Plane-wave PAW DFT in our DFT code, with waves that fade out about a cutoff of 510 eV and end at 561, the one k-point (¼, ¼, ¼) and 0.01 eV of Gaussian smearing. The meta-GGA r²SCAN and the screened hybrid HSE06 each relaxed all the atoms, at a fixed lattice. The learned potential PET-MAD, which knows no charge, relaxed 64 starts near this site and proposed 32 forms. Rough neutral single points, and then the relaxed states' orbitals, suggested which charges could be stable with the Fermi level between about -0.2 and 1.4 eV on HSE06's scale below. No charge past ±4 was tried, nor past ±2 in a cell that differs from the clean one only by an O atom or an added H. r²SCAN relaxed the likeliest forms, and some that were built by rule, with the charge +2, +1, 0, −1, −2, −3 or −4. In each charge that it held, it also relaxed any new form among the lowest two that another learned potential found from those forms and 32 or more distortions. That search had two rounds, whose starts and forms are counted together, repeats included. The second had more and other distortions, and handed up to twice as many forms to r²SCAN. HSE06 relaxed the lowest of them and further starts, with the charge +2, +1, 0, −1, −2 or −3. Each charge's lowest state was then solved again, in every functional, with a free spin and a search for lower electronic states. A charge counts only if it stays at the defect. Its periodic images are removed by this study's own solution of Komsa and Pasquarello's model, with a Gaussian charge and a fitted dipole between layers of calculated permittivity, lined up at the far atoms. As a check, HSE06 relaxed each state again in a cell of twice the area, without that search. A layer's band edges are calculated apart, in the same functional on a k-mesh, and lined up by the potential at its inner atoms. They are the bulk material's, and lack a thin layer's confinement, though a monolayer's are those of the lone sheet. A crystal's have r²SCAN's shift from spin–orbit coupling, which nothing else has, and a glass's lie in the tails of its bands. No energy has vibrations or temperature.", "known_errors": "Against 10 measured levels of dangling bonds at Si and SiC under SiO₂, HSE06 was 0.58 eV off on average (28% of the gap). That failed our check, as it did no better between like cases than predicting no change. On Si its +1/0 levels were on average 0.31 eV too low (28%), and its 0/−1 levels 0.13 eV too high (12%). On SiC those of a C adatom over a second-layer C, which may not be the measured centre, were 2.01 eV too high (62%). Against 46 measured levels of main-group defects in bulk crystals, placed in the middle of such stacks' channels, HSE06 gave a value for 43, and was 0.13 eV off on average (7% of the gap). That missed our marks, but beat predicting no change between like cases. Against 24 measured levels of transition metals placed likewise, HSE06 was 0.18 eV off on average (13% of the gap). That passed our check. Against 9 measured levels in insulators, which are less surely assigned, HSE06 gave a value for 7, and was 0.54 eV off on average (8% of the insulator's calculated gap), mostly too low. That missed our marks, but beat predicting no change between like cases. Against 36 measured valence offsets at insulators, HSE06 was 0.73 eV off on average (36% of their size), mostly too low. That missed our marks, but beat predicting no change between like cases. HSE06's isotropic hyperfine couplings were a median of 22% from 9 measured ones. That missed our marks, but beat predicting no change between like cases. A 4×4 k-mesh moved r²SCAN's formation energies of seven defects by up to 0.03 eV (about 1%) in a stack on Si that is 12 Å wide, and a Si vacancy's by 0.18 eV (about 5%) in one of 11 Å. The search for forms had one round unless the method says two, and it can miss a lower one, above all in a glass. After one round, a harder search put some charge over 0.1 eV lower in r²SCAN in 18 of 70 random defects, by 0.55 eV on average (19% of those formation energies) and up to 1.3. After two, a third round did so in 8 of 50 others, by 0.47 eV on average (23% of those formation energies) and up to 1.0. A state with fewer than two unpaired electrons had our DFT code's light search for lower electronic states, and its standard one lowered none of 180 such states. In 139 defects, VASP's r²SCAN levels on the same structures differed by 0.02 eV on average (0.8% of the first layer's HSE06 gap).", "notes": ["In r²SCAN charge 0 lies 0.14 eV lower, by its relaxation alone, once the defect has moved to a site nearby, which isn't counted here.", "In r²SCAN charge −1 lies 0.11 eV lower, by its relaxation alone, once the defect has moved to a site nearby, which isn't counted here.", "In r²SCAN charge −2 lies 0.18 eV lower, by its relaxation alone, once the defect has moved to a site nearby, which isn't counted here.", "A cell of twice the area moves HSE06's energy of charge −1 by +0.16 eV, so the values aren't converged to better than that.", "At a level outside the gap of Si, one of the two charges would in time give its carrier to those bands. It stays at the defect here, since this thin cell's gap is wider or its own atoms hold it."], "conventions": "Edges, levels and orbitals count from each functional's own valence edge of Si, where that layer comes nearest to the defect. A formation energy has the Fermi level there, and exchanges atoms with Si. A solid element has its r²SCAN structure, a dense k-mesh, and no spin unless it's Cr, Mn, Fe, Co or Ni. Atoms keep their numbers in the clean stack. The near atoms' places count from the defect's centre, with z across the layers. Each is at its periodic image nearest that, so a bond may cross the cell's edge. An IAO charge is an atom's charge in our DFT code's intrinsic atomic orbitals. A distortion includes any shift of whole layers against each other, which so small a cell can exaggerate.", "the_site_in_the_clean_stack_in_HSE06": {"atoms": [{"atom": "Si54", "bonds_angstrom": ["Si 2.349", "Si 2.353", "Si 2.354", "Si 2.360"], "bond_angles_degrees": [107.9, 109.0, 109.8, 109.9, 109.9, 110.3], "iao_charge": 0.0}], "distances_between_its_neighbours_angstrom": [3.81, 3.83, 3.85, 3.86, 3.86, 3.86]}, "band_edges_eV": {"HSE06": {"Si": {"valence": 0.0, "conduction": 1.13}, "amorphous HfSiO₄": {"valence": -3.25, "conduction": 2.65}}, "HISS": {"Si": {"valence": 0.0, "conduction": 1.41}, "amorphous HfSiO₄": {"valence": -3.68, "conduction": 3.05}}, "TASK": {"Si": {"valence": 0.0, "conduction": 1.0}, "amorphous HfSiO₄": {"valence": -2.99, "conduction": 2.72}}, "r²SCAN": {"Si": {"valence": 0.0, "conduction": 0.76}, "amorphous HfSiO₄": {"valence": -2.71, "conduction": 2.04}}, "G₀W₀ from HSE06, in the bulk crystal, on HSE06's scale, with no like correction to the defect's levels": {"known_error": "G₀W₀'s edges aren't shown to be better than the hybrids'. It has no vertex terms or vibrations, its gap of Si is 1.41 eV, or 26% over the 1.12 measured at room temperature, and a start from r²SCAN made seven crystals' gaps 6 to 15% narrower.", "Si": {"valence": -0.55, "conduction": 0.86}}}, "lowest held charges as the Fermi level rises through the gap of Si": {"HSE06": ["+1", "0", "−1", "−2"], "HISS": ["+1", "0", "−1"], "TASK": ["0", "−1", "−2"], "r²SCAN": ["+1", "0", "−1"]}, "charge_transition_levels": [{"charges": "+2/+1", "eV": {"HSE06": -0.21, "HISS": -0.07, "TASK": -0.51, "r²SCAN": -0.37}, "against Si": {"under the valence edge": ["HSE06", "HISS", "TASK", "r²SCAN"]}, "in_HSE06": {"both_charges_can_be_the_lowest": true, "mass_weighted_distortion_angstrom_root_u": 4.4, "from the edges of Si, eV": {"over_valence": -0.21, "under_conduction": 1.33}, "from the edges of amorphous HfSiO₄, eV": {"over_valence": 3.04, "under_conduction": 2.86}, "at the fixed atoms of charge +2": {"vertical_level_eV": -0.02, "relaxation_energy_eV": 0.18}, "at the fixed atoms of charge +1": {"vertical_level_eV": -0.42, "relaxation_energy_eV": 0.21}, "eV in a cell of twice the area": -0.08}}, {"charges": "+1/0", "eV": {"HSE06": 0.14, "HISS": 0.47, "TASK": -0.1, "r²SCAN": 0.06}, "against Si": {"in the gap": ["HSE06", "HISS", "r²SCAN"], "under the valence edge": ["TASK"]}, "in_HSE06": {"both_charges_can_be_the_lowest": true, "mass_weighted_distortion_angstrom_root_u": 6.3, "from the edges of Si, eV": {"over_valence": 0.14, "under_conduction": 0.98}, "from the edges of amorphous HfSiO₄, eV": {"over_valence": 3.39, "under_conduction": 2.51}, "at the fixed atoms of charge +1": {"vertical_level_eV": 0.36, "relaxation_energy_eV": 0.21}, "eV in a cell of twice the area": 0.02}}, {"charges": "0/−1", "eV": {"HSE06": 0.72, "HISS": 0.9, "TASK": 0.55, "r²SCAN": 0.46}, "against Si": {"in the gap": ["HSE06", "HISS", "TASK", "r²SCAN"]}, "in_HSE06": {"both_charges_can_be_the_lowest": true, "mass_weighted_distortion_angstrom_root_u": 7.0, "from the edges of Si, eV": {"over_valence": 0.72, "under_conduction": 0.41}, "from the edges of amorphous HfSiO₄, eV": {"over_valence": 3.96, "under_conduction": 1.94}, "at the fixed atoms of charge 0": {"vertical_level_eV": 1.03, "relaxation_energy_eV": 0.32}, "at the fixed atoms of charge −1": {"vertical_level_eV": 0.32, "relaxation_energy_eV": 0.39}, "eV in a cell of twice the area": 0.9}}, {"charges": "−1/−2", "eV": {"HSE06": 1.02, "HISS": 1.41, "TASK": 0.85, "r²SCAN": 0.79}, "against Si": {"in the gap": ["HSE06", "TASK"], "over the conduction edge": ["HISS", "r²SCAN"]}, "in_HSE06": {"both_charges_can_be_the_lowest": true, "mass_weighted_distortion_angstrom_root_u": 3.8, "note": "The two charges differ in their bonds, so the distortion and any relaxation energy include that rebonding, which may have a barrier.", "from the edges of Si, eV": {"over_valence": 1.02, "under_conduction": 0.11}, "from the edges of amorphous HfSiO₄, eV": {"over_valence": 4.26, "under_conduction": 1.64}, "at the fixed atoms of charge −1": {"vertical_level_eV": 1.37, "relaxation_energy_eV": 0.36}, "at the fixed atoms of charge −2": {"vertical_level_eV": 0.77, "relaxation_energy_eV": 0.24}, "eV in a cell of twice the area": 0.93}}], "U = E(q+1) + E(q−1) − 2E(q), in eV, by q": {"+1": {"HSE06": 0.35, "HISS": 0.54, "TASK": 0.41, "r²SCAN": 0.44}, "0": {"HSE06": 0.57, "HISS": 0.43, "TASK": 0.65, "r²SCAN": 0.39}, "−1": {"HSE06": 0.3, "HISS": 0.51, "TASK": 0.3, "r²SCAN": 0.33}, "−2": {"r²SCAN": 0.64}}, "charge_states": [{"charge": "+2", "formation_energy_eV": {"HSE06": 4.19, "HISS": 4.3, "r²SCAN": 4.31}, "in_HSE06": {"net_spin_moment_mu_B": 0, "atoms": [{"atom": "Si62", "bonds_angstrom": {"Si65": 2.359, "Si49": 2.364, "Si70": 2.366}, "bond_angles_degrees": [107.1, 108.3, 110.1], "iao_charge": 0.0, "iao_charge_in_the_clean_stack": 0.0}, {"atom": "Si48", "bonds_angstrom": {"Si51": 2.346, "Si33": 2.349, "Si40": 2.356}, "bond_angles_degrees": [109.9, 112.5, 112.7], "iao_charge": 0.04, "iao_charge_in_the_clean_stack": 0.0}, {"atom": "Si45", "bonds_angstrom": {"Si53": 2.34, "Si38": 2.34, "Si37": 2.356}, "bond_angles_degrees": [110.0, 111.6, 112.0], "iao_charge": 0.04, "iao_charge_in_the_clean_stack": 0.0}, {"atom": "Si63", "bonds_angstrom": {"Si69": 2.321, "Si72": 2.329, "Si55": 2.344}, "bond_angles_degrees": [114.7, 115.2, 115.8], "iao_charge": 0.16, "iao_charge_in_the_clean_stack": 0.0}], "distances_across_the_defect_angstrom": {"Si62–Si45": 3.73, "Si62–Si48": 3.77, "Si48–Si45": 3.92, "Si62–Si63": 3.97, "Si45–Si63": 4.14, "Si48–Si63": 4.15}, "largest_move_of_a_host_atom_angstrom": {"within 5 Å": 0.29, "beyond": 0.08}, "localised_orbitals": [{"eV": 0.02, "spin": "both", "filling": 0.0, "share_on_the_near_atoms": 0.65, "largest_shares": {"Si63": 0.29, "Si62": 0.15}}, {"eV": 0.21, "spin": "both", "filling": 0.0, "share_on_the_near_atoms": 0.65, "largest_shares": {"Si62": 0.15, "Si48": 0.11, "Si63": 0.1, "Si45": 0.1}}, {"eV": 0.33, "spin": "both", "filling": 0.0, "share_on_the_near_atoms": 0.67, "largest_shares": {"Si45": 0.23, "Si48": 0.22, "Si53": 0.04, "Si51": 0.04}}], "included_correction_for_periodic_images_eV": 0.12, "near_atoms_angstrom": {"Si62": [1.28, 1.31, 1.3], "Si45": [-1.35, 1.43, -1.34], "Si48": [1.42, -1.35, -1.37], "Si63": [-1.5, -1.51, 1.57], "Si65": [2.63, -0.04, 2.69], "Si37": [-2.69, -0.01, -2.64], "Si40": [-0.04, -2.7, -2.64], "Si70": [-0.07, 2.63, 2.73], "Si51": [2.7, -2.69, 0.07], "Si49": [2.69, 2.7, 0.02], "Si53": [-2.7, 2.72, 0.07], "Si38": [0.03, 2.76, -2.68], "Si33": [2.73, 0.06, -2.72], "Si69": [-2.72, 0.07, 2.75], "Si55": [-2.75, -2.75, 0.02], "Si72": [0.04, -2.74, 2.8], "Si31": [-1.37, -1.36, -4.02]}}, "change of HSE06's formation energy in a cell of twice the area, eV": -0.03}, {"charge": "+1", "formation_energy_eV": {"HSE06": 3.98, "HISS": 4.23, "r²SCAN": 3.93}, "in_HSE06": {"net_spin_moment_mu_B": 1, "atoms": [{"atom": "Si62", "bonds_angstrom": {"Si49": 2.375, "Si70": 2.39, "Si65": 2.45}, "bond_angles_degrees": [100.0, 101.0, 108.1], "iao_charge": -0.03, "iao_charge_in_the_clean_stack": 0.0}, {"atom": "Si48", "bonds_angstrom": {"Si51": 2.327, "Si40": 2.33, "Si33": 2.336}, "bond_angles_degrees": [113.3, 116.1, 117.2], "iao_charge": 0.15, "iao_charge_in_the_clean_stack": 0.0}, {"atom": "Si45", "bonds_angstrom": {"Si38": 2.365, "Si53": 2.376, "Si37": 2.451}, "bond_angles_degrees": [100.9, 103.2, 107.7], "iao_charge": 0.0, "iao_charge_in_the_clean_stack": 0.0}, {"atom": "Si63", "bonds_angstrom": {"Si55": 2.336, "Si72": 2.339, "Si69": 2.345}, "bond_angles_degrees": [109.9, 110.3, 110.5], "iao_charge": -0.06, "iao_charge_in_the_clean_stack": 0.0}], "distances_across_the_defect_angstrom": {"Si62–Si45": 3.05, "Si62–Si63": 3.69, "Si45–Si63": 3.75, "Si62–Si48": 3.84, "Si48–Si45": 3.9, "Si48–Si63": 4.13}, "largest_move_of_a_host_atom_angstrom": {"within 5 Å": 0.39, "beyond": 0.17}, "hirshfeld_spins": {"Si63": 0.46, "Si62": 0.07}, "hyperfine_couplings_MHz": [{"atom": "Si63", "isotope": "Si-29", "isotropic": -279.5, "principal_values": [-395.8, -221.7, -221.0]}, {"atom": "Si62", "isotope": "Si-29", "isotropic": -97.0, "principal_values": [-109.2, -92.4, -89.5]}, {"atom": "Si60", "isotope": "Si-29", "isotropic": -37.8, "principal_values": [-46.5, -33.9, -32.9]}, {"atom": "Si55", "isotope": "Si-29", "isotropic": -7.6, "principal_values": [-12.1, -6.7, -4.0]}], "localised_orbitals": [{"eV": -0.4, "spin": "up", "filling": 1.0, "share_on_the_near_atoms": 0.51, "largest_shares": {"Si63": 0.24, "Si62": 0.06}}, {"eV": 0.37, "spin": "down", "filling": 0.0, "share_on_the_near_atoms": 0.64, "largest_shares": {"Si48": 0.31, "Si62": 0.07}}, {"eV": 0.42, "spin": "up", "filling": 0.0, "share_on_the_near_atoms": 0.63, "largest_shares": {"Si48": 0.36}}, {"eV": 0.72, "spin": "up", "filling": 0.0, "share_on_the_near_atoms": 0.66, "largest_shares": {"Si45": 0.22, "Si62": 0.16, "Si65": 0.06, "Si37": 0.05}}], "included_correction_for_periodic_images_eV": 0.02, "near_atoms_angstrom": {"Si62": [1.07, 1.33, 1.09], "Si45": [-1.08, 1.37, -1.08], "Si63": [-1.39, -1.41, 1.42], "Si48": [1.54, -1.48, -1.49], "Si37": [-2.56, 0.03, -2.5], "Si65": [2.5, 0.0, 2.57], "Si70": [-0.09, 2.65, 2.71], "Si53": [-2.66, 2.71, 0.08], "Si38": [0.05, 2.76, -2.62], "Si49": [2.68, 2.71, 0.02], "Si40": [-0.04, -2.74, -2.65], "Si51": [2.72, -2.72, 0.08], "Si69": [-2.72, 0.01, 2.73], "Si33": [2.77, 0.07, -2.72], "Si55": [-2.75, -2.75, 0.07], "Si72": [-0.03, -2.74, 2.78], "Si31": [-1.35, -1.34, -3.98]}}, "change of HSE06's formation energy in a cell of twice the area, eV": 0.09}, {"charge": "0", "formation_energy_eV": {"HSE06": 4.13, "HISS": 4.7, "r²SCAN": 4.0}, "in_HSE06": {"net_spin_moment_mu_B": 0, "atoms": [{"atom": "Si62", "bonds_angstrom": {"Si49": 2.364, "Si70": 2.369, "Si65": 2.49}, "bond_angles_degrees": [98.7, 98.7, 108.4], "iao_charge": -0.04, "iao_charge_in_the_clean_stack": 0.0}, {"atom": "Si48", "bonds_angstrom": {"Si40": 2.353, "Si51": 2.359, "Si33": 2.506}, "bond_angles_degrees": [100.1, 102.0, 108.5], "iao_charge": 0.01, "iao_charge_in_the_clean_stack": 0.0}, {"atom": "Si45", "bonds_angstrom": {"Si38": 2.352, "Si53": 2.358, "Si37": 2.501}, "bond_angles_degrees": [98.9, 101.5, 107.8], "iao_charge": 0.01, "iao_charge_in_the_clean_stack": 0.0}, {"atom": "Si63", "bonds_angstrom": {"Si55": 2.36, "Si72": 2.365, "Si69": 2.486}, "bond_angles_degrees": [99.2, 99.8, 108.0], "iao_charge": -0.05, "iao_charge_in_the_clean_stack": 0.0}], "distances_across_the_defect_angstrom": {"Si62–Si45": 2.91, "Si48–Si63": 2.98, "Si62–Si48": 3.51, "Si62–Si63": 3.53, "Si48–Si45": 3.54, "Si45–Si63": 3.56}, "largest_move_of_a_host_atom_angstrom": {"within 5 Å": 0.47, "beyond": 0.18}, "localised_orbitals": [{"eV": 1.0, "spin": "both", "filling": 0.0, "share_on_the_near_atoms": 0.64, "largest_shares": {"Si48": 0.2, "Si63": 0.16, "Si33": 0.06, "Si69": 0.06}}, {"eV": 1.07, "spin": "both", "filling": 0.0, "share_on_the_near_atoms": 0.63, "largest_shares": {"Si45": 0.19, "Si62": 0.17, "Si65": 0.07, "Si37": 0.05}}], "included_correction_for_periodic_images_eV": 0.0, "near_atoms_angstrom": {"Si62": [1.02, 1.41, 1.05], "Si45": [-1.04, 1.44, -1.01], "Si48": [1.05, -1.42, -1.03], "Si63": [-1.06, -1.44, 1.08], "Si37": [-2.54, 0.05, -2.45], "Si65": [2.48, 0.03, 2.52], "Si33": [2.54, -0.03, -2.49], "Si69": [-2.51, -0.04, 2.53], "Si40": [-0.06, -2.77, -2.61], "Si51": [2.67, -2.73, 0.07], "Si38": [0.02, 2.79, -2.62], "Si70": [-0.06, 2.7, 2.72], "Si53": [-2.67, 2.75, 0.07], "Si49": [2.69, 2.75, 0.04], "Si55": [-2.71, -2.76, 0.05], "Si72": [0.01, -2.76, 2.73], "Si31": [-1.38, -1.36, -3.93]}}, "change of HSE06's formation energy in a cell of twice the area, eV": -0.03, "higher_forms_without_the_electronic_search": {"HSE06": [{"eV_higher": 0.07, "net_spin_moment_mu_B": 2}], "r²SCAN": [{"eV_higher": 0.03, "net_spin_moment_mu_B": 2}, {"eV_higher": 0.11, "net_spin_moment_mu_B": 0}, {"eV_higher": 0.15, "net_spin_moment_mu_B": 0}, {"eV_higher": 0.25, "net_spin_moment_mu_B": 0, "broken_bonds_angstrom": {"Si49–Si62": 2.75, "Si62–Si65": 2.69, "Si62–Si70": 2.72}}]}}, {"charge": "−1", "formation_energy_eV": {"HSE06": 4.84, "HISS": 5.61, "r²SCAN": 4.45}, "in_HSE06": {"net_spin_moment_mu_B": 1, "atoms": [{"atom": "Si62", "bonds_angstrom": {"Si49": 2.355, "Si65": 2.377, "Si70": 2.452}, "bond_angles_degrees": [98.9, 100.8, 106.4], "iao_charge": -0.1, "iao_charge_in_the_clean_stack": 0.0}, {"atom": "Si48", "bonds_angstrom": {"Si51": 2.422, "Si40": 2.531, "Si33": 2.541}, "bond_angles_degrees": [91.9, 95.6, 96.3], "iao_charge": 0.06, "iao_charge_in_the_clean_stack": 0.0}, {"atom": "Si45", "bonds_angstrom": {"Si38": 2.332, "Si53": 2.332, "Si37": 2.34}, "bond_angles_degrees": [109.1, 109.4, 113.0], "iao_charge": -0.05, "iao_charge_in_the_clean_stack": 0.0}, {"atom": "Si63", "bonds_angstrom": {"Si55": 2.354, "Si72": 2.38, "Si69": 2.437}, "bond_angles_degrees": [99.4, 99.9, 107.2], "iao_charge": -0.12, "iao_charge_in_the_clean_stack": 0.0}], "distances_across_the_defect_angstrom": {"Si62–Si48": 2.78, "Si48–Si63": 2.82, "Si48–Si45": 3.47, "Si62–Si63": 3.5, "Si62–Si45": 3.69, "Si45–Si63": 3.77}, "largest_move_of_a_host_atom_angstrom": {"within 5 Å": 0.8, "beyond": 0.2}, "hirshfeld_spins": {"Si45": 0.45}, "hyperfine_couplings_MHz": [{"atom": "Si45", "isotope": "Si-29", "isotropic": -278.7, "principal_values": [-396.5, -220.0, -219.6]}, {"atom": "Si62", "isotope": "Si-29", "isotropic": -42.9, "principal_values": [-47.3, -41.5, -39.7]}, {"atom": "Si42", "isotope": "Si-29", "isotropic": -23.4, "principal_values": [-33.7, -18.7, -17.8]}, {"atom": "Si63", "isotope": "Si-29", "isotropic": -14.7, "principal_values": [-17.1, -14.0, -12.9]}], "localised_orbitals": [{"eV": 0.3, "spin": "up", "filling": 1.0, "share_on_the_near_atoms": 0.6, "largest_shares": {"Si63": 0.12, "Si45": 0.11, "Si62": 0.07, "Si33": 0.05}}, {"eV": 0.35, "spin": "down", "filling": 1.0, "share_on_the_near_atoms": 0.64, "largest_shares": {"Si63": 0.16, "Si62": 0.14, "Si33": 0.07, "Si40": 0.06}}, {"eV": 0.36, "spin": "up", "filling": 1.0, "share_on_the_near_atoms": 0.59, "largest_shares": {"Si45": 0.16, "Si62": 0.09, "Si63": 0.06, "Si48": 0.04}}, {"eV": 1.37, "spin": "down", "filling": 0.0, "share_on_the_near_atoms": 0.64, "largest_shares": {"Si45": 0.29, "Si62": 0.05}}, {"eV": 1.56, "spin": "up", "filling": 0.0, "share_on_the_near_atoms": 0.59, "largest_shares": {"Si48": 0.15, "Si62": 0.09, "Si63": 0.08, "Si33": 0.06}}, {"eV": 1.6, "spin": "down", "filling": 0.0, "share_on_the_near_atoms": 0.59, "largest_shares": {"Si48": 0.14, "Si62": 0.07, "Si45": 0.06, "Si63": 0.06}}], "included_correction_for_periodic_images_eV": 0.05, "near_atoms_angstrom": {"Si48": [1.01, -0.99, -0.74], "Si62": [1.36, 1.1, 1.06], "Si63": [-1.09, -1.4, 1.1], "Si45": [-1.39, 1.43, -1.37], "Si40": [-0.03, -2.55, -2.44], "Si33": [2.55, 0.03, -2.49], "Si69": [-2.52, -0.07, 2.55], "Si70": [0.04, 2.5, 2.58], "Si51": [2.61, -2.6, 0.11], "Si65": [2.7, -0.02, 2.67], "Si37": [-2.77, 0.03, -2.65], "Si49": [2.74, 2.72, 0.06], "Si55": [-2.72, -2.75, 0.07], "Si38": [-0.03, 2.81, -2.66], "Si72": [0.01, -2.75, 2.73], "Si53": [-2.73, 2.75, 0.02], "Si31": [-1.39, -1.34, -3.94]}}, "change of HSE06's formation energy in a cell of twice the area, eV": 0.16, "higher_forms_without_the_electronic_search": {"HSE06": [{"eV_higher": 0.17, "net_spin_moment_mu_B": 1, "broken_bonds_angstrom": {"Si49–Si62": 2.75, "Si62–Si70": 2.67}}], "r²SCAN": [{"eV_higher": 0.12, "net_spin_moment_mu_B": 1}]}}, {"charge": "−2", "formation_energy_eV": {"HSE06": 5.86, "HISS": 7.02, "r²SCAN": 5.24}, "in_HSE06": {"net_spin_moment_mu_B": 0, "atoms": [{"atom": "Si62", "bonds_angstrom": {"Si65": 2.359, "Si49": 2.371, "Si70": 2.43, "Si48": 2.619}, "bond_angles_degrees": [100.8, 101.2, 106.4, 106.8, 107.0, 132.5], "iao_charge": -0.1, "iao_charge_in_the_clean_stack": 0.0}, {"atom": "Si48", "bonds_angstrom": {"Si62": 2.619, "Si40": 2.631, "Si63": 2.637}, "bond_angles_degrees": [83.1, 95.3, 178.4], "iao_charge": 0.12, "iao_charge_in_the_clean_stack": 0.0}, {"atom": "Si45", "bonds_angstrom": {"Si38": 2.352, "Si37": 2.352, "Si53": 2.432}, "bond_angles_degrees": [99.7, 100.1, 109.2], "iao_charge": -0.12, "iao_charge_in_the_clean_stack": 0.0}, {"atom": "Si63", "bonds_angstrom": {"Si72": 2.371, "Si55": 2.373, "Si69": 2.421, "Si48": 2.637}, "bond_angles_degrees": [99.7, 101.7, 107.1, 107.4, 107.8, 131.2], "iao_charge": -0.1, "iao_charge_in_the_clean_stack": 0.0}, {"atom": "Si51", "bonds_angstrom": {"Si59": 2.346, "Si64": 2.348, "Si43": 2.427}, "bond_angles_degrees": [100.0, 100.5, 106.5], "iao_charge": -0.11, "iao_charge_in_the_clean_stack": 0.0}], "distances_across_the_defect_angstrom": {"Si62–Si48": 2.62, "Si48–Si63": 2.64, "Si48–Si45": 2.69, "Si62–Si63": 3.49, "Si62–Si45": 3.54, "Si45–Si63": 3.58}, "new_bonds_angstrom": {"Si48–Si62": 2.62, "Si48–Si63": 2.64}, "broken_bonds_angstrom": {"Si48–Si51": 2.67}, "largest_move_of_a_host_atom_angstrom": {"within 5 Å": 1.19, "beyond": 0.25}, "localised_orbitals": [{"eV": 0.62, "spin": "both", "filling": 1.0, "share_on_the_near_atoms": 0.6, "largest_shares": {"Si33": 0.12, "Si63": 0.11, "Si40": 0.1, "Si62": 0.1}}, {"eV": 0.82, "spin": "both", "filling": 1.0, "share_on_the_near_atoms": 0.57, "largest_shares": {"Si45": 0.14, "Si51": 0.13, "Si48": 0.06, "Si62": 0.04}}, {"eV": 1.95, "spin": "both", "filling": 0.0, "share_on_the_near_atoms": 0.47, "largest_shares": {"Si48": 0.1, "Si40": 0.05, "Si51": 0.05, "Si33": 0.04}}], "included_correction_for_periodic_images_eV": 0.17, "near_atoms_angstrom": {"Si48": [0.69, -0.68, -0.66], "Si62": [1.36, 1.09, 1.14], "Si63": [-1.08, -1.39, 1.16], "Si45": [-1.15, 1.16, -1.36], "Si40": [-0.05, -2.49, -2.43], "Si33": [2.48, 0.04, -2.47], "Si51": [2.51, -2.49, 0.06], "Si69": [-2.53, -0.07, 2.58], "Si70": [0.06, 2.52, 2.61], "Si53": [-2.6, 2.61, -0.05], "Si37": [-2.76, 0.05, -2.67], "Si49": [2.73, 2.7, 0.06], "Si65": [2.74, -0.03, 2.7], "Si55": [-2.71, -2.74, 0.07], "Si38": [-0.05, 2.77, -2.67], "Si72": [0.02, -2.77, 2.74], "Si31": [-1.43, -1.36, -3.97], "Si64": [1.42, -4.08, 1.41], "Si59": [4.09, -1.43, 1.42], "Si43": [3.94, -3.95, -1.24]}}, "change of HSE06's formation energy in a cell of twice the area, eV": 0.07, "higher_forms_without_the_electronic_search": {"HSE06": [{"eV_higher": 0.04, "net_spin_moment_mu_B": 0, "new_bonds_angstrom": {"Si45–Si62": 2.62}, "broken_bonds_angstrom": {"Si45–Si53": 2.66}}], "r²SCAN": [{"eV_higher": 0.03, "net_spin_moment_mu_B": 0, "new_bonds_angstrom": {"Si45–Si62": 2.63}, "broken_bonds_angstrom": {"Si45–Si53": 2.67}}, {"eV_higher": 0.09, "net_spin_moment_mu_B": 0, "new_bonds_angstrom": {"Si45–Si62": 2.62, "Si48–Si62": 2.63, "Si62–Si63": 2.64}, "broken_bonds_angstrom": {"Si49–Si62": 2.79, "Si62–Si70": 2.67}}, {"eV_higher": 0.22, "net_spin_moment_mu_B": 0, "new_bonds_angstrom": {"Si45–Si63": 2.62, "Si48–Si63": 2.63, "Si62–Si63": 2.6}, "broken_bonds_angstrom": {"Si55–Si63": 2.81, "Si63–Si72": 2.71}}]}}], "HSE06's levels beyond that range, without the electronic search, eV": {"−2/−3": 1.72}, "agreement_of_the_functionals": {"formation_energies_of_one_sign": "5 of 5"}, "run_times": ["r²SCAN relaxation in our DFT code (234 atoms): 97 s on 16 vCPUs (AMD EPYC).", "search of the defect's forms with the learned potential PET-MAD, 2 runs (233 atoms): 281 to 407 s each on 16 vCPUs (AMD EPYC, Intel Xeon).", "r²SCAN single point with a search for lower states in our DFT code (234 atoms): 191 s on 16 vCPUs (AMD EPYC).", "r²SCAN rough single points on the proposed forms in our DFT code, 8 runs (233 atoms): 134 to 229 s each on 16 vCPUs (AMD EPYC 9755, Intel Xeon 6975P-C).", "r²SCAN relaxation in our DFT code, 60 runs (233 atoms): 11 to 28 s each on one H100.", "relaxations with a learned potential, and not DFT, 12 runs (233 atoms): 4 to 14 s each on one shared H100.", "r²SCAN single point with a search for lower states in our DFT code, 6 runs (233 atoms): 14 to 22 s each on one H100.", "HSE06 relaxation in our DFT code (234 atoms): 419 s on 16 vCPUs (AMD EPYC).", "HSE06 single point with a search for lower states in our DFT code (234 atoms): 46 s on one H200.", "HSE06 relaxation in our DFT code, 18 runs (233 to 467 atoms): 17 to 90 s each on one H100.", "HSE06 single point with a search for lower states in our DFT code, 12 runs (233 atoms): 44 to 63 s each on one H100.", "HISS single point with a search for lower states in our DFT code, 6 runs (233 to 234 atoms): 58 to 94 s each on one H100.", "TASK single point with a search for lower states in our DFT code, 5 runs (233 atoms): 14 to 23 s each on one H100.", "TASK single point with a search for lower states in our DFT code (234 atoms): 209 s on 16 vCPUs (AMD EPYC).", "HSE06 relaxation in our DFT code (468 atoms): 43 s on one H200."]}